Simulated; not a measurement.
{"formula": "K2PbHgI6", "space_group": "P1", "property": "Bader charges", "method": {"name": "r²SCAN+rVV10, with Bader's analysis of the density", "program": "our DFT code", "known_error": "In our tests on over 100 crystals, our DFT code's and VASP's mean charges of an element differed by 0.01 e in the median, and by about 0.3 e at most, in perchlorates, where our DFT code's match a calculation with all the electrons."}, "notes": ["Sites are numbered by element in the order of the structure's list, and are given only where an element's atoms differ by 0.05 e or more.", "A Bader charge is not an oxidation state: in a salt it's usually smaller, and in an alloy it also counts how the atoms share the space.", "Our own script averages the atoms' charges, and gives any maximum of the density on a bond between two like atoms of a non-metal or metalloid to those atoms.", "The values leave out spin–orbit coupling.", "The remaining notes are on the crystal's structure and ground state.", "With spin–orbit coupling a gap in r²SCAN+rVV10 is usually too narrow, so it needn't be nearer the real one than the gap without."], "caution": "The crystal's structure or ground state is in some doubt; see the notes after the results.", "values": {"mean_charges_e": {"K": 0.85, "Pb": 0.98, "Hg": 0.5, "I": -0.53}, "charges_of_unlike_sites_e": {"I1": -0.52, "I2": -0.62, "I3": -0.52, "I4": -0.46, "I5": -0.61, "I6": -0.44}, "mean_basin_volumes_Å3": {"K": 23.8, "Pb": 27.5, "Hg": 26.1, "I": 53.6}}, "structure": {"cell": {"a": 7.946, "b": 8.371, "c": 8.597, "alpha": 98.37, "beta": 116.06, "gamma": 112.59}, "sites": [["K", "1a", 0, 0, 0], ["K", "1a", 0.0444, 0.5246, 0.5111], ["Pb", "1a", 0.5925, 0.8714, 0.325], ["Hg", "1a", 0.5267, 0.3125, 0.8051], ["I", "1a", 0.1138, 0.134, 0.4565], ["I", "1a", 0.1134, 0.6694, 0.179], ["I", "1a", 0.5226, 0.1558, 0.078], ["I", "1a", 0.5161, 0.64, 0.9377], ["I", "1a", 0.6934, 0.6422, 0.552], ["I", "1a", 0.7769, 0.2156, 0.7013]], "relaxed_in": "r²SCAN+rVV10", "starting_structure": "a calculated one from the Alexandria database"}, "ground_state": {"method": "r²SCAN+rVV10", "program": "our DFT code", "energy_above_hull_meV_per_atom": 56, "magnetic_order": "none"}, "notes_on_the_results": {"notes": ["The basins leave out 4% of the cell, where the density is under 0.001 electrons per bohr³.", "The remaining notes are on the crystal's structure and ground state.", "Spin–orbit coupling narrows the gap in r²SCAN+rVV10 little, if at all. In our tests on such compounds of Pb, Bi or Po, that gap was typically 20 to 30% narrower than HSE06's, which may itself be too wide."]}, "run_times": {"this_property": ["Our DFT code, r²SCAN+rVV10 single point with Bader charges (10 atoms, 100 k-points): 33 s on 16 vCPUs (Intel Xeon)."]}}